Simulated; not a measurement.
{"formula": "ZrNbC2", "space_group": "R-3m", "property": "plasma frequency and Fermi velocity", "method": {"name": "r²SCAN", "program": "The DFT code and BoltzTraP2 26.3.1", "known_error": "In our tests on 28 metals, its plasma frequencies missed the measured ones by 13% in the median and were mostly too high, most of all in the magnets Fe and FeSn, at 1.7 and 2.6 times the measured."}, "notes": ["BoltzTraP2 interpolated the bands from 396 irreducible k-points. The sums over the Fermi surface are at 300 K, without spin–orbit coupling. The plasma frequency is Drude's, unscreened. All electrons are taken to have one mean free path λ, which isn't calculated. Correlations that make electrons heavier are left out."], "values": {"plasma_frequency_eV": 5.7, "rms_fermi_velocity_1e5_m_per_s": 7.03, "resistivity_times_mean_free_path_1e-16_ohm_m2": 10.9, "lowest_plasma_frequency_eV": 5.55, "highest_plasma_frequency_eV": 5.99, "resistivity_times_mean_free_path_along_best_axis_1e-16_ohm_m2": 9.91, "resistivity_times_mean_free_path_along_worst_axis_1e-16_ohm_m2": 11.5}, "structure": {"cell": {"a": 3.24, "c": 15.938}, "sites": [["Zr", "3a", 0, 0, 0], ["Nb", "3b", 0, 0, 0.5], ["C", "6c", 0, 0, 0.2461]], "relaxed_in": "r²SCAN", "starting_structure": "a calculated one from the Materials Project"}, "ground_state": {"method": "r²SCAN", "program": "dft", "energy_above_hull_meV_per_atom": 0, "magnetic_order": "none"}, "notes_on_the_results": {"notes": ["The plasma frequency is 5.55 eV in the ab plane and 5.99 along c, with a root mean square of 5.70. On their own k-mesh, these sums have 0.30 states per eV and atom at the Fermi level.", "The resistivity times λ is 11.5 × 10⁻¹⁶ Ω m² in the ab plane and 9.91 along c, with a harmonic mean of 10.9."]}, "run_times": {"this_property": ["r²SCAN single point with band energies, 3 runs (4 atoms, 864 k-points): from 6 s (bands at 320 k-points) to 7 s (bands at 396 k-points) on 4 vCPUs, summing to 20 s.", "BoltzTraP2, band interpolation and Boltzmann transport, 2 runs (4 atoms, 6 bands): 14 s (144 irreducible k-points) and 15 s (396 irreducible k-points) on 4 vCPUs (Intel Xeon).", "Together these used 3.3 vCPU-minutes."]}}